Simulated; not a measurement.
{"formula": "Y2ScZn2", "space_group": "Immm", "property": "Bader charges", "method": {"name": "r²SCAN, with Bader's analysis of the density", "program": "our DFT code", "known_error": "In our tests on over 100 crystals, our DFT code's and VASP's mean charges of an element differed by 0.01 e in the median, and by about 0.3 e at most, in perchlorates, where our DFT code's match a calculation with all the electrons."}, "notes": ["A Bader charge is not an oxidation state: in a salt it's usually smaller, and in an alloy it also counts how the atoms share the space.", "Our own script averages the atoms' charges, and gives any maximum of the density on a bond between two like atoms of a non-metal or metalloid to those atoms.", "Electrons between the atoms, as in an electride, count as an atom's unless the density has a maximum there.", "The remaining notes are on the crystal's structure and ground state.", "r²SCAN can give a metal moments that are too large, or that the real one lacks, and can choose the wrong order."], "structure": {"cell": {"a": 3.841, "b": 6.516, "c": 9.654}, "sites": [["Y", "4i", 0, 0, 0.2943], ["Sc", "2b", 0, 0.5, 0.5], ["Zn", "4g", 0, 0.3006, 0]], "relaxed_in": "r²SCAN", "starting_structure": "a calculated one from the Alexandria database"}, "values": {"mean_charges_e": {"Y": 1.4, "Sc": 0.91, "Zn": -1.85}, "mean_basin_volumes_Å3": {"Y": 20.2, "Sc": 18.6, "Zn": 30.9}}, "ground_state": {"method": "r²SCAN", "program": "our DFT code", "energy_above_hull_meV_per_atom": 77, "magnetic_order": "ferromagnetic"}, "run_times": {"this_property": ["Our DFT code, r²SCAN single point with Bader charges (5 atoms, 720 k-points, spin-polarised): 2.1 min on 4 vCPUs (Intel Xeon)."]}}